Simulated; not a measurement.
{"series": "H, at the dangling bond that H113 leaves in a stack of SiO₂ on Si(001) (model 3), and in stacks of the same bonding, by the stack's biaxial strain", "what_changes": "the stack's biaxial strain", "about": "These values are gathered from the members' own records, and the series may have further members that aren't given here. A pair of members is compared in the methods that have both. The methods disagree on it if two put it in opposite orders, each by more than any stated margin, and it's otherwise too close to tell if one is within that margin. Signs are counted likewise. A percentage is null where the mean size is within the margin. Agreement between methods doesn't show that they're right.", "quantities": [{"quantity": "the binding energy against the free atoms or radicals, in eV, with the Fermi level at mid-gap in the material that each member names", "methods_and_checks": [{"for": ["-1.5%: a dangling bond on Si, backed by three O, with Si"], "about": "Plane-wave PAW DFT, with waves that fade out about a cutoff of 510 eV and end at 561, the one k-point (¼, ¼, ¼) and 0.01 eV of Gaussian smearing. The meta-GGA r²SCAN and the screened hybrid HSE06 each relaxed all the atoms, at a fixed lattice. The learned potential PET-MAD proposed the forms. Each defect is in its lowest held charge, and a group such as OH is whole unless a note says otherwise. A layer's band edges are calculated apart, in the same functional on a k-mesh, and lined up by the potential at its inner atoms. They are the bulk material's, and lack a thin layer's confinement, though a monolayer's are those of the lone sheet. A crystal's have r²SCAN's shift from spin–orbit coupling, which nothing else has, and a glass's lie in the tails of its bands. Against 10 measured activation energies of H₂'s reaction with dangling bonds and of the H's loss, with zero-point terms, HSE06 was 0.35 eV off on average (16% of their size). That missed our marks, but beat predicting no change between like cases. The others' mean misses were: HISS 0.36 eV (17%), r²SCAN 0.39 eV (18%). At the Si and Ge of a channel, its barriers counted from H₂ in the gas were on average 0.33 eV too low (21%), and its energies to free an H atom 0.48 eV too high (18%). Some of the measured barriers count from H₂ dissolved in the oxide, which could move that first error by 0.1 eV (6%) either way. Those are all in Si, SiGe, SiC or SiO₂, and no other material's, passivant's or step's energy was checked. r²SCAN's anharmonic X–H stretches were on average 2.6% from 12 measured ones, some of them on free surfaces. That failed our check, as it did no better between like cases than predicting no change. Against 10 measured levels of dangling bonds at Si and SiC under SiO₂, HSE06 was 0.58 eV off on average (28% of the gap). That failed our check, as it did no better between like cases than predicting no change. On Si its +1/0 levels were on average 0.31 eV too low (28%), and its 0/−1 levels 0.13 eV too high (12%). On SiC those of a C adatom over a second-layer C, which may not be the measured centre, were 2.01 eV too high (62%). Against 46 measured levels of main-group defects in bulk crystals, placed in the middle of such stacks' channels, HSE06 gave a value for 43, and was 0.13 eV off on average (7% of the gap). That missed our marks, but beat predicting no change between like cases. Against 24 measured levels of transition metals placed likewise, HSE06 was 0.18 eV off on average (13% of the gap). That passed our check. Against 9 measured levels in insulators, which are less surely assigned, HSE06 gave a value for 7, and was 0.54 eV off on average (8% of the insulator's calculated gap), mostly too low. That missed our marks, but beat predicting no change between like cases. Against 36 measured valence offsets at insulators, HSE06 was 0.73 eV off on average (36% of their size), mostly too low. That missed our marks, but beat predicting no change between like cases. HSE06's isotropic hyperfine couplings were a median of 22% from 9 measured ones. That missed our marks, but beat predicting no change between like cases. On SiO₂ on squeezed Si(001): The disorder of so small a cell leaves a built-in field of about 0.5 V/nm in the film, in HSE06, which shifts its levels with depth."}, {"for": ["0%: a dangling bond on Si, backed by three O, with Si"], "about": "Plane-wave PAW DFT, with waves that fade out about a cutoff of 510 eV and end at 561, the one k-point (¼, ¼, ¼) and 0.01 eV of Gaussian smearing. The meta-GGA r²SCAN and the screened hybrid HSE06 each relaxed all the atoms, at a fixed lattice. The learned potential PET-MAD proposed the forms. Each defect is in its lowest held charge, and a group such as OH is whole unless a note says otherwise. A layer's band edges are calculated apart, in the same functional on a k-mesh, and lined up by the potential at its inner atoms. They are the bulk material's, and lack a thin layer's confinement, though a monolayer's are those of the lone sheet. A crystal's have r²SCAN's shift from spin–orbit coupling, which nothing else has, and a glass's lie in the tails of its bands. Against 10 measured activation energies of H₂'s reaction with dangling bonds and of the H's loss, with zero-point terms, HSE06 was 0.35 eV off on average (16% of their size). That missed our marks, but beat predicting no change between like cases. The others' mean misses were: HISS 0.36 eV (17%), r²SCAN 0.39 eV (18%). At the Si and Ge of a channel, its barriers counted from H₂ in the gas were on average 0.33 eV too low (21%), and its energies to free an H atom 0.48 eV too high (18%). Some of the measured barriers count from H₂ dissolved in the oxide, which could move that first error by 0.1 eV (6%) either way. Those are all in Si, SiGe, SiC or SiO₂, and no other material's, passivant's or step's energy was checked. r²SCAN's anharmonic X–H stretches were on average 2.6% from 12 measured ones, some of them on free surfaces. That failed our check, as it did no better between like cases than predicting no change. Against 10 measured levels of dangling bonds at Si and SiC under SiO₂, HSE06 was 0.58 eV off on average (28% of the gap). That failed our check, as it did no better between like cases than predicting no change. On Si its +1/0 levels were on average 0.31 eV too low (28%), and its 0/−1 levels 0.13 eV too high (12%). On SiC those of a C adatom over a second-layer C, which may not be the measured centre, were 2.01 eV too high (62%). Against 46 measured levels of main-group defects in bulk crystals, placed in the middle of such stacks' channels, HSE06 gave a value for 43, and was 0.13 eV off on average (7% of the gap). That missed our marks, but beat predicting no change between like cases. Against 24 measured levels of transition metals placed likewise, HSE06 was 0.18 eV off on average (13% of the gap). That passed our check. Against 9 measured levels in insulators, which are less surely assigned, HSE06 gave a value for 7, and was 0.54 eV off on average (8% of the insulator's calculated gap), mostly too low. That missed our marks, but beat predicting no change between like cases. Against 36 measured valence offsets at insulators, HSE06 was 0.73 eV off on average (36% of their size), mostly too low. That missed our marks, but beat predicting no change between like cases. HSE06's isotropic hyperfine couplings were a median of 22% from 9 measured ones. That missed our marks, but beat predicting no change between like cases. For SiO₂ on Si(001) (model 3), the HSE06 barrier for holes from Si into amorphous SiO₂, as a mean over its interfaces, is 0.69 eV (15%) under the median of 4 laboratories' measurements. For SiO₂ on Si(001) (model 3), the HSE06 barrier for electrons from the valence edge of Si into amorphous SiO₂, as a mean over its interfaces, is 0.55 eV (13%) under the median of 2 laboratories' measurements. On SiO₂ on Si(001) (model 3): The disorder of so small a cell leaves a built-in field of about 0.5 V/nm in the film, in HSE06, which shifts its levels with depth."}, {"for": ["+1.5%: a dangling bond on Si, backed by three O, with Si"], "about": "Plane-wave PAW DFT, with waves that fade out about a cutoff of 510 eV and end at 561, the one k-point (¼, ¼, ¼) and 0.01 eV of Gaussian smearing. The meta-GGA r²SCAN and the screened hybrid HSE06 each relaxed all the atoms, at a fixed lattice. The learned potential PET-MAD proposed the forms. Each defect is in its lowest held charge, and a group such as OH is whole unless a note says otherwise. A layer's band edges are calculated apart, in the same functional on a k-mesh, and lined up by the potential at its inner atoms. They are the bulk material's, and lack a thin layer's confinement, though a monolayer's are those of the lone sheet. A crystal's have r²SCAN's shift from spin–orbit coupling, which nothing else has, and a glass's lie in the tails of its bands. Against 10 measured activation energies of H₂'s reaction with dangling bonds and of the H's loss, with zero-point terms, HSE06 was 0.35 eV off on average (16% of their size). That missed our marks, but beat predicting no change between like cases. The others' mean misses were: HISS 0.36 eV (17%), r²SCAN 0.39 eV (18%). At the Si and Ge of a channel, its barriers counted from H₂ in the gas were on average 0.33 eV too low (21%), and its energies to free an H atom 0.48 eV too high (18%). Some of the measured barriers count from H₂ dissolved in the oxide, which could move that first error by 0.1 eV (6%) either way. Those are all in Si, SiGe, SiC or SiO₂, and no other material's, passivant's or step's energy was checked. r²SCAN's anharmonic X–H stretches were on average 2.6% from 12 measured ones, some of them on free surfaces. That failed our check, as it did no better between like cases than predicting no change. Against 10 measured levels of dangling bonds at Si and SiC under SiO₂, HSE06 was 0.58 eV off on average (28% of the gap). That failed our check, as it did no better between like cases than predicting no change. On Si its +1/0 levels were on average 0.31 eV too low (28%), and its 0/−1 levels 0.13 eV too high (12%). On SiC those of a C adatom over a second-layer C, which may not be the measured centre, were 2.01 eV too high (62%). Against 46 measured levels of main-group defects in bulk crystals, placed in the middle of such stacks' channels, HSE06 gave a value for 43, and was 0.13 eV off on average (7% of the gap). That missed our marks, but beat predicting no change between like cases. Against 24 measured levels of transition metals placed likewise, HSE06 was 0.18 eV off on average (13% of the gap). That passed our check. Against 9 measured levels in insulators, which are less surely assigned, HSE06 gave a value for 7, and was 0.54 eV off on average (8% of the insulator's calculated gap), mostly too low. That missed our marks, but beat predicting no change between like cases. Against 36 measured valence offsets at insulators, HSE06 was 0.73 eV off on average (36% of their size), mostly too low. That missed our marks, but beat predicting no change between like cases. HSE06's isotropic hyperfine couplings were a median of 22% from 9 measured ones. That missed our marks, but beat predicting no change between like cases. On SiO₂ on stretched Si(001): The disorder of so small a cell leaves a built-in field of about 0.5 V/nm in the film, in HSE06, which shifts its levels with depth."}], "members": [{"member": "-1.5%: a dangling bond on Si, backed by three O, with Si", "note": "Bare: In charge −1 the atoms ended in different forms in HSE06 and r²SCAN, so part of their difference is one of structure.", "HSE06": 4.23, "HISS": 4.32, "r²SCAN": 4.2}, {"member": "0%: a dangling bond on Si, backed by three O, with Si", "note": "Bare: In r²SCAN the search found a lower electronic state for charge −1, whose energy is given without a relaxation of its own. Bare: In charge 0 the atoms ended in different forms in HSE06 and r²SCAN, so part of their difference is one of structure.", "HSE06": 4.23, "HISS": 4.3, "r²SCAN": 4.21}, {"member": "+1.5%: a dangling bond on Si, backed by three O, with Si", "note": "Bare: In r²SCAN the search found a lower electronic state for charge −1, whose energy is given without a relaxation of its own.", "HSE06": 4.22, "HISS": 4.29, "r²SCAN": 4.22}], "agreement": {"margin": 0.05, "all methods": {"on_each_member's_sign": {"agree": 3, "disagree": 0}, "on_each_pair's_order": {"agree": 0, "disagree": 0, "too_close_to_tell": 3}}, "HISS against HSE06": {"on_each_member's_sign": {"agree": 3, "disagree": 0}, "on_each_pair's_order": {"agree": 0, "disagree": 0, "too_close_to_tell": 3}, "mean_difference": 0.0767, "mean_absolute_difference_as_percent_of_the_mean_size": 1.8, "mean_absolute_difference_in_changes_between_members_as_percent_of_their_mean_size": null}, "r²SCAN against HSE06": {"on_each_member's_sign": {"agree": 3, "disagree": 0}, "on_each_pair's_order": {"agree": 0, "disagree": 0, "too_close_to_tell": 3}, "mean_difference": -0.0167, "mean_absolute_difference_as_percent_of_the_mean_size": 0.4, "mean_absolute_difference_in_changes_between_members_as_percent_of_their_mean_size": null}}}, {"quantity": "the energy that passivation takes up, in eV, with atoms exchanged with their elements and the Fermi level at mid-gap in the material that each member names", "methods_and_checks": [{"for": ["-1.5%: a dangling bond on Si, backed by three O, with Si"], "about": "Plane-wave PAW DFT, with waves that fade out about a cutoff of 510 eV and end at 561, the one k-point (¼, ¼, ¼) and 0.01 eV of Gaussian smearing. The meta-GGA r²SCAN and the screened hybrid HSE06 each relaxed all the atoms, at a fixed lattice. The learned potential PET-MAD proposed the forms. Each defect is in its lowest held charge, and a group such as OH is whole unless a note says otherwise. A layer's band edges are calculated apart, in the same functional on a k-mesh, and lined up by the potential at its inner atoms. They are the bulk material's, and lack a thin layer's confinement, though a monolayer's are those of the lone sheet. A crystal's have r²SCAN's shift from spin–orbit coupling, which nothing else has, and a glass's lie in the tails of its bands. Against 10 measured activation energies of H₂'s reaction with dangling bonds and of the H's loss, with zero-point terms, HSE06 was 0.35 eV off on average (16% of their size). That missed our marks, but beat predicting no change between like cases. The others' mean misses were: HISS 0.36 eV (17%), r²SCAN 0.39 eV (18%). At the Si and Ge of a channel, its barriers counted from H₂ in the gas were on average 0.33 eV too low (21%), and its energies to free an H atom 0.48 eV too high (18%). Some of the measured barriers count from H₂ dissolved in the oxide, which could move that first error by 0.1 eV (6%) either way. Those are all in Si, SiGe, SiC or SiO₂, and no other material's, passivant's or step's energy was checked. r²SCAN's anharmonic X–H stretches were on average 2.6% from 12 measured ones, some of them on free surfaces. That failed our check, as it did no better between like cases than predicting no change. Against 10 measured levels of dangling bonds at Si and SiC under SiO₂, HSE06 was 0.58 eV off on average (28% of the gap). That failed our check, as it did no better between like cases than predicting no change. On Si its +1/0 levels were on average 0.31 eV too low (28%), and its 0/−1 levels 0.13 eV too high (12%). On SiC those of a C adatom over a second-layer C, which may not be the measured centre, were 2.01 eV too high (62%). Against 46 measured levels of main-group defects in bulk crystals, placed in the middle of such stacks' channels, HSE06 gave a value for 43, and was 0.13 eV off on average (7% of the gap). That missed our marks, but beat predicting no change between like cases. Against 24 measured levels of transition metals placed likewise, HSE06 was 0.18 eV off on average (13% of the gap). That passed our check. Against 9 measured levels in insulators, which are less surely assigned, HSE06 gave a value for 7, and was 0.54 eV off on average (8% of the insulator's calculated gap), mostly too low. That missed our marks, but beat predicting no change between like cases. Against 36 measured valence offsets at insulators, HSE06 was 0.73 eV off on average (36% of their size), mostly too low. That missed our marks, but beat predicting no change between like cases. HSE06's isotropic hyperfine couplings were a median of 22% from 9 measured ones. That missed our marks, but beat predicting no change between like cases. On SiO₂ on squeezed Si(001): The disorder of so small a cell leaves a built-in field of about 0.5 V/nm in the film, in HSE06, which shifts its levels with depth."}, {"for": ["0%: a dangling bond on Si, backed by three O, with Si"], "about": "Plane-wave PAW DFT, with waves that fade out about a cutoff of 510 eV and end at 561, the one k-point (¼, ¼, ¼) and 0.01 eV of Gaussian smearing. The meta-GGA r²SCAN and the screened hybrid HSE06 each relaxed all the atoms, at a fixed lattice. The learned potential PET-MAD proposed the forms. Each defect is in its lowest held charge, and a group such as OH is whole unless a note says otherwise. A layer's band edges are calculated apart, in the same functional on a k-mesh, and lined up by the potential at its inner atoms. They are the bulk material's, and lack a thin layer's confinement, though a monolayer's are those of the lone sheet. A crystal's have r²SCAN's shift from spin–orbit coupling, which nothing else has, and a glass's lie in the tails of its bands. Against 10 measured activation energies of H₂'s reaction with dangling bonds and of the H's loss, with zero-point terms, HSE06 was 0.35 eV off on average (16% of their size). That missed our marks, but beat predicting no change between like cases. The others' mean misses were: HISS 0.36 eV (17%), r²SCAN 0.39 eV (18%). At the Si and Ge of a channel, its barriers counted from H₂ in the gas were on average 0.33 eV too low (21%), and its energies to free an H atom 0.48 eV too high (18%). Some of the measured barriers count from H₂ dissolved in the oxide, which could move that first error by 0.1 eV (6%) either way. Those are all in Si, SiGe, SiC or SiO₂, and no other material's, passivant's or step's energy was checked. r²SCAN's anharmonic X–H stretches were on average 2.6% from 12 measured ones, some of them on free surfaces. That failed our check, as it did no better between like cases than predicting no change. Against 10 measured levels of dangling bonds at Si and SiC under SiO₂, HSE06 was 0.58 eV off on average (28% of the gap). That failed our check, as it did no better between like cases than predicting no change. On Si its +1/0 levels were on average 0.31 eV too low (28%), and its 0/−1 levels 0.13 eV too high (12%). On SiC those of a C adatom over a second-layer C, which may not be the measured centre, were 2.01 eV too high (62%). Against 46 measured levels of main-group defects in bulk crystals, placed in the middle of such stacks' channels, HSE06 gave a value for 43, and was 0.13 eV off on average (7% of the gap). That missed our marks, but beat predicting no change between like cases. Against 24 measured levels of transition metals placed likewise, HSE06 was 0.18 eV off on average (13% of the gap). That passed our check. Against 9 measured levels in insulators, which are less surely assigned, HSE06 gave a value for 7, and was 0.54 eV off on average (8% of the insulator's calculated gap), mostly too low. That missed our marks, but beat predicting no change between like cases. Against 36 measured valence offsets at insulators, HSE06 was 0.73 eV off on average (36% of their size), mostly too low. That missed our marks, but beat predicting no change between like cases. HSE06's isotropic hyperfine couplings were a median of 22% from 9 measured ones. That missed our marks, but beat predicting no change between like cases. For SiO₂ on Si(001) (model 3), the HSE06 barrier for holes from Si into amorphous SiO₂, as a mean over its interfaces, is 0.69 eV (15%) under the median of 4 laboratories' measurements. For SiO₂ on Si(001) (model 3), the HSE06 barrier for electrons from the valence edge of Si into amorphous SiO₂, as a mean over its interfaces, is 0.55 eV (13%) under the median of 2 laboratories' measurements. On SiO₂ on Si(001) (model 3): The disorder of so small a cell leaves a built-in field of about 0.5 V/nm in the film, in HSE06, which shifts its levels with depth."}, {"for": ["+1.5%: a dangling bond on Si, backed by three O, with Si"], "about": "Plane-wave PAW DFT, with waves that fade out about a cutoff of 510 eV and end at 561, the one k-point (¼, ¼, ¼) and 0.01 eV of Gaussian smearing. The meta-GGA r²SCAN and the screened hybrid HSE06 each relaxed all the atoms, at a fixed lattice. The learned potential PET-MAD proposed the forms. Each defect is in its lowest held charge, and a group such as OH is whole unless a note says otherwise. A layer's band edges are calculated apart, in the same functional on a k-mesh, and lined up by the potential at its inner atoms. They are the bulk material's, and lack a thin layer's confinement, though a monolayer's are those of the lone sheet. A crystal's have r²SCAN's shift from spin–orbit coupling, which nothing else has, and a glass's lie in the tails of its bands. Against 10 measured activation energies of H₂'s reaction with dangling bonds and of the H's loss, with zero-point terms, HSE06 was 0.35 eV off on average (16% of their size). That missed our marks, but beat predicting no change between like cases. The others' mean misses were: HISS 0.36 eV (17%), r²SCAN 0.39 eV (18%). At the Si and Ge of a channel, its barriers counted from H₂ in the gas were on average 0.33 eV too low (21%), and its energies to free an H atom 0.48 eV too high (18%). Some of the measured barriers count from H₂ dissolved in the oxide, which could move that first error by 0.1 eV (6%) either way. Those are all in Si, SiGe, SiC or SiO₂, and no other material's, passivant's or step's energy was checked. r²SCAN's anharmonic X–H stretches were on average 2.6% from 12 measured ones, some of them on free surfaces. That failed our check, as it did no better between like cases than predicting no change. Against 10 measured levels of dangling bonds at Si and SiC under SiO₂, HSE06 was 0.58 eV off on average (28% of the gap). That failed our check, as it did no better between like cases than predicting no change. On Si its +1/0 levels were on average 0.31 eV too low (28%), and its 0/−1 levels 0.13 eV too high (12%). On SiC those of a C adatom over a second-layer C, which may not be the measured centre, were 2.01 eV too high (62%). Against 46 measured levels of main-group defects in bulk crystals, placed in the middle of such stacks' channels, HSE06 gave a value for 43, and was 0.13 eV off on average (7% of the gap). That missed our marks, but beat predicting no change between like cases. Against 24 measured levels of transition metals placed likewise, HSE06 was 0.18 eV off on average (13% of the gap). That passed our check. Against 9 measured levels in insulators, which are less surely assigned, HSE06 gave a value for 7, and was 0.54 eV off on average (8% of the insulator's calculated gap), mostly too low. That missed our marks, but beat predicting no change between like cases. Against 36 measured valence offsets at insulators, HSE06 was 0.73 eV off on average (36% of their size), mostly too low. That missed our marks, but beat predicting no change between like cases. HSE06's isotropic hyperfine couplings were a median of 22% from 9 measured ones. That missed our marks, but beat predicting no change between like cases. On SiO₂ on stretched Si(001): The disorder of so small a cell leaves a built-in field of about 0.5 V/nm in the film, in HSE06, which shifts its levels with depth."}], "members": [{"member": "-1.5%: a dangling bond on Si, backed by three O, with Si", "note": "Bare: In charge −1 the atoms ended in different forms in HSE06 and r²SCAN, so part of their difference is one of structure.", "HSE06": -1.97, "HISS": -2.06, "r²SCAN": -1.87}, {"member": "0%: a dangling bond on Si, backed by three O, with Si", "note": "Bare: In r²SCAN the search found a lower electronic state for charge −1, whose energy is given without a relaxation of its own. Bare: In charge 0 the atoms ended in different forms in HSE06 and r²SCAN, so part of their difference is one of structure.", "HSE06": -1.97, "HISS": -2.04, "r²SCAN": -1.88}, {"member": "+1.5%: a dangling bond on Si, backed by three O, with Si", "note": "Bare: In r²SCAN the search found a lower electronic state for charge −1, whose energy is given without a relaxation of its own.", "HSE06": -1.96, "HISS": -2.03, "r²SCAN": -1.89}], "agreement": {"margin": 0.05, "all methods": {"on_each_member's_sign": {"agree": 3, "disagree": 0}, "on_each_pair's_order": {"agree": 0, "disagree": 0, "too_close_to_tell": 3}}, "HISS against HSE06": {"on_each_member's_sign": {"agree": 3, "disagree": 0}, "on_each_pair's_order": {"agree": 0, "disagree": 0, "too_close_to_tell": 3}, "mean_difference": -0.0767, "mean_absolute_difference_as_percent_of_the_mean_size": 3.9, "mean_absolute_difference_in_changes_between_members_as_percent_of_their_mean_size": null}, "r²SCAN against HSE06": {"on_each_member's_sign": {"agree": 3, "disagree": 0}, "on_each_pair's_order": {"agree": 0, "disagree": 0, "too_close_to_tell": 3}, "mean_difference": 0.0867, "mean_absolute_difference_as_percent_of_the_mean_size": 4.4, "mean_absolute_difference_in_changes_between_members_as_percent_of_their_mean_size": null}}}]}